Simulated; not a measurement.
{"formula": "Sc5Ni4Ge4Si2", "space_group": "Immm", "property": "relaxed structure and formation energy", "method": {"name": "r²SCAN", "program": "dft", "known_error": "On alloys and other crystals with few anions or none in our tests, it missed measured formation enthalpies by 0.05 eV per atom and volumes by 1.5% on average. Its competing phases and elements may have used any of our builds. Put on one zero, their energies agreed within 0.13 meV per atom in nine of ten, but about one magnetic run in fifty ended in another state."}, "notes": ["A learned potential took the relaxation's first steps, and DFT finished it. No distortion of lower symmetry was looked for, except any that an order of spins or orbitals brings, so the crystal may be unstable against one.", "The hull is built from a list of measured and predicted phases of these elements, in the same method. Most of those were relaxed by a learned potential and then loosely by DFT, which in a few left the potential's cell as it was.", "In our tests the cohesive energies of 22 transition metals missed by 0.4 eV per atom on average, and a compound carries its elements' errors in proportion.", "The states at the Fermi level are averaged over about 0.1 eV.", "A label such as Sc1 counts that element's sites, in the structure's order.", "Our list of phases has no other structure of this formula, so none was compared."], "structure": {"cell": {"a": 3.942, "b": 9.197, "c": 13.11}, "sites": [["Sc", "2a", 0, 0, 0], ["Sc", "4h", 0, 0.1686, 0.5], ["Sc", "4i", 0, 0, 0.2729], ["Ni", "8l", 0, 0.2745, 0.1703], ["Ge", "8l", 0, 0.3632, 0.3488], ["Si", "4j", 0.5, 0, 0.409]], "relaxed_in": "r²SCAN", "before_relaxation": {"source": "a calculated one, made by putting other elements into a structure from the Materials Project or the Crystallography Open Database and relaxing it with the learned potential PET-OMat", "space_group": "Immm", "cell": {"a": 3.952, "b": 9.319, "c": 13.116}, "sites": [["Sc", "2a", 0, 0, 0], ["Sc", "4h", 0, 0.167, 0.5], ["Sc", "4i", 0, 0, 0.2715], ["Ni", "8l", 0, 0.2764, 0.1729], ["Ge", "8l", 0, 0.3635, 0.3516], ["Si", "4j", 0.5, 0, 0.4084]]}}, "values": {"formation_energy_eV_per_atom": -0.815, "energy_above_hull_meV_per_atom": 49, "cohesive_energy_eV_per_atom": 5.06, "band_gap_eV": 0.0, "states_at_fermi_level_per_eV_per_atom": 0.32, "unenhanced_sommerfeld_coefficient_mJ_per_K2_per_mol_of_atoms": 0.76, "density_g_per_cm3": 5.63, "volume_Å3_per_atom": 15.84, "magnetic_order": "none", "dimensions_of_bonding": 3, "is_polar": false, "nearest_neighbours_Å": {"Ni–Si": 2.32, "Ni–Ge": 2.36, "Sc–Si": 2.66, "Sc–Ge": 2.67}, "neighbours": {"Sc1": "8 Ge at 3.07 Å, 4 Ni at 3.37 Å and 6 Sc (2 at 3.58 and 4 at 3.63 Å)", "Sc2": "2 Ge at 2.67 Å, 4 Si at 2.78 Å, 4 Ni at 3.02 Å and 5 Sc (1 at 3.10, 2 at 3.36 and 2 at 3.63 Å)", "Sc3": "2 Si at 2.66 Å, 4 Ge at 2.83 Å, 6 Ni (2 at 2.86 and 4 at 2.96 Å) and 3 Sc (2 at 3.36 and 1 at 3.58 Å) [2 more Ge at 3.49 Å]", "Ni": "1 Si at 2.32 Å, 3 Ge (2 at 2.36 and 1 at 2.48 Å), 6 Sc at 2.86 to 3.37 Å and 2 Ni at 2.91 Å", "Ge": "3 Ni (2 at 2.36 and 1 at 2.48 Å), 1 Ge at 2.52 Å and 5 Sc (1 at 2.67, 2 at 2.83 and 2 at 3.07 Å)", "Si": "2 Ni at 2.32 Å, 1 Si at 2.39 Å and 6 Sc (2 at 2.66 and 4 at 2.78 Å)"}, "shortest_distances_of_other_pairs_Å": {"Ge–Si": 3.61}, "lowest_mixture_of_other_formulas": [{"formula": "Sc3Ni4Ge2Si2", "space_group": "Immm", "share_of_atoms": 0.733, "formation_energy_eV_per_atom": -0.853, "structure_is_from": "OQMD"}, {"formula": "ScGe", "space_group": "Cmcm", "share_of_atoms": 0.267, "formation_energy_eV_per_atom": -0.895, "structure_is_from": "the Materials Project"}], "energy_above_that_mixture_meV_per_atom": 49}, "notes_on_the_results": {"notes": ["The formation energy is relative to hcp Sc (ferromagnetic in r²SCAN, unlike the real metal; the moments lower that metal by about 40 meV per Sc atom), ferromagnetic fcc Ni, diamond Ge and diamond Si.", "No lower state came from starting with parallel or opposed spins."]}, "run_times": {"relaxation_and_ground_state": ["The learned potential PET-OMat, first guess at the structure, which DFT may not use (15 atoms): 7 s on 4 vCPUs (AMD EPYC).", "r²SCAN single point, 3 runs (15 atoms): from 14 s (135 k-points, light settings) to 16 s (40 k-points, spin-polarised) on 4 vCPUs (AMD EPYC), summing to 44 s.", "r²SCAN single point, 9 runs: from 10 s (15 atoms, 135 k-points, spin-polarised, light settings) to 31 s (30 atoms, 72 k-points, spin-polarised, light settings) on 16 vCPUs (AMD EPYC), summing to 2.4 min.", "r²SCAN relaxation (15 atoms, 160 k-points, 6 steps): 17 s on 16 vCPUs (AMD EPYC).", "r²SCAN single point with band energies (15 atoms, 216 k-points, bands at 166 k-points): 23 s on 16 vCPUs (AMD EPYC).", "Together these used 53 vCPU-minutes."]}}